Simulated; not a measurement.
{"formula": "Mn6O5F7", "space_group": "P1", "property": "refractive index and optical absorption", "method": {"name": "r²SCAN+U by independent particles, moved to HSE06's gap, without excitons, local fields, phonons or spin–orbit coupling", "program": "dft", "known_error": "We have no test on magnets, and in our tests on 54 other crystals with direct gaps over 1.2 eV, it missed the refractive index measured below the gap by 3% on average."}, "notes": ["In a magnet one shift for all transitions is crude, and those within an ion's own shell, which colour many such crystals, are missing.", "The onsets share the error of HSE06's gap. In our tests on 44 magnetic insulators of 3d metals, HSE06 missed the measured gap, mostly an edge of absorption, by 0.7 eV on average, and was usually too wide.", "The remaining notes are on the crystal's structure and ground state.", "In our tests on five chlorides and bromides, the gap in r²SCAN with a U was up to 1.5 eV too narrow. We have tested no fluoride, whose gap may be several eV too narrow.", "r²SCAN+U can choose the wrong magnetic order, or give one to a crystal that really has none."], "caution": "The crystal's structure or ground state is in some doubt; see the notes after the results.", "structure": {"cell": {"a": 4.698, "b": 5.669, "c": 7.814, "alpha": 84.42, "beta": 87.02, "gamma": 84.17}, "sites": [["Mn", "1a", 0, 0, 0], ["Mn", "1a", -0.003, 0.3452, 0.6641], ["Mn", "1a", 0.4819, 0.1805, 0.3456], ["Mn", "1a", 0.5199, 0.8401, 0.6408], ["Mn", "1a", 0.5419, 0.5403, 0.0088], ["Mn", "1a", 0.9999, 0.6743, 0.3196], ["O", "1a", 0.2918, 0.1316, 0.5642], ["O", "1a", 0.3013, 0.4669, 0.2355], ["O", "1a", 0.7083, 0.8893, 0.4254], ["O", "1a", 0.7169, 0.5586, 0.7547], ["O", "1a", 0.8382, 0.737, 0.0967], ["F", "1a", 0.1774, 0.2818, 0.8982], ["F", "1a", 0.1922, 0.6332, 0.5436], ["F", "1a", 0.2402, 0.9694, 0.2015], ["F", "1a", 0.2944, 0.8066, 0.8599], ["F", "1a", 0.7204, 0.2168, 0.1278], ["F", "1a", 0.7814, 0.0594, 0.7841], ["F", "1a", 0.7995, 0.3802, 0.4441]], "relaxed_in": "r²SCAN+U (U = 1.7 eV on Mn)", "starting_structure": "a calculated one from the Materials Project"}, "values": {"refractive_index_at_long_wavelengths": 2.13, "electronic_permittivity": 4.55, "refractive_index_at_589_nm": 2.71, "refractive_index_at_589_nm_by_polarisation": {"at 45° from b": 1.92, "another way at 45° from b": 2.94, "at 46° from c": 3.3}, "birefringence_at_long_wavelengths": 0.391, "birefringence_at_589_nm": 1.385, "abbe_number": null, "onset_of_direct_absorption_at_1_per_μm_eV": 2.0, "onset_above_band_gap_eV": 0.2, "onset_of_direct_absorption_at_10_per_μm_eV": 2.02, "direct_absorption_at_589_nm_per_μm": 20, "efficiency_of_an_ideal_solar_cell_0.5_μm_thick_by_direct_absorption_percent": 20.1}, "ground_state": {"method": "r²SCAN+U", "program": "dft", "energy_above_hull_meV_per_atom": 53, "magnetic_order": "antiferromagnetic"}, "notes_on_the_results": {"notes": ["Every transition is moved up by 0.99 eV, which makes the least direct gap 2.00 eV, as in HSE06. The band gap in HSE06 is 1.79 eV, and without phonons nothing is absorbed between the two.", "The transition across r²SCAN+U's least direct gap is weak: its Kane energy 2|p|²/m is 0.03 eV, as a mean over polarisations. No transition at that point up to 3.0 eV higher has a mean Kane energy of 1 eV. But absorption is strong just above that gap, so the transition across the least direct gap doesn't describe the edge.", "Up to 9 eV, the mean ε₂, smoothed by 0.1 eV, has peaks of 4.6 at 2.2 eV, 2.4 at 3.1 eV, 2.7 at 4.0 eV and 3.2 at 6.5 eV.", "Light of 589 nm lies above the direct gap, so the index there is the real part of a complex one, which we haven't tested and which can change fast with the wavelength. The mean index doesn't rise from 656 nm to 486, where it is 2.65 and 2.22, so it has no Abbe number.", "Sunlight (AM1.5G) offers 19.8 mA/cm² above the band gap of 1.79 eV, of which a film 500 nm thick on a mirror, with no reflection at its front, absorbs 14.7 by direct transitions. With only the radiative loss of a perfect absorber with that gap, a film's efficiency would be 20.1%.", "The remaining notes are on the crystal's structure and ground state.", "Another structure of this formula, one from the Materials Project in space group C2, lies 16 meV per atom below the crystal."]}, "run_times": {"this_property": ["HSE06 single point with band energies (36 atoms, 18 k-points, bands at 7 k-points, spin-polarised): 4.1 min on 16 vCPUs (Intel Xeon).", "r²SCAN+U single point with independent-particle optics (36 atoms, 96 k-points, 324 bands, k·p interpolation between the k-points, spin-polarised): 7.7 min on 16 vCPUs (Intel Xeon).", "r²SCAN+U single point with independent-particle optics (36 atoms, 96 k-points, 1 k-point for the optics, 105 empty bands, spin-polarised): 4.4 min on 16 vCPUs (Intel Xeon).", "Together these used 4.3 vCPU-hours."]}}